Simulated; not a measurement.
{"title": "GeH₃Cl(g) → GeH₃* + Cl*, at two neighbouring rebonded atoms at a step's foot (bare Si and bare Si) on otherwise H-covered Si(001)-2×1 with rebonded SB steps", "sort": "dissociative adsorption", "process": "epitaxy on Si from the vapour, or its doping, pretreatment or contamination", "equation": "GeH₃Cl(g) → GeH₃* + Cl*", "surface": "H-covered Si(001)-2×1 with rebonded SB steps: a strip of the top layer, three dimers long, that repeats every eight surface spacings. The steps cross its dimer rows, and the lower terrace's first atoms are bonded to their edges. Each dangling bond bears H, except at the reacting site. The site is two neighbouring rebonded atoms at a step's foot (Si and Si), which are bare. What it costs to uncover a site isn't counted. In the equation, * marks a group on the surface.", "molecules": ["chlorogermane"], "series": [{"series": "dissociative adsorption, as the face changes (reaction: GeH₃Cl(g) → GeH₃* + Cl*; crystal: Si; cover of the other sites: H)", "what_changes": "the face", "here": "(001)-2×1 with rebonded SB steps, at two neighbouring rebonded atoms at a step's foot (bare Si and bare Si)"}, {"series": "dissociative adsorption, as the reaction changes (crystal: Si; face: (001)-2×1 with rebonded SB steps; cover of the other sites: H; at two neighbouring rebonded atoms at a step's foot (bare Si and bare Si))", "what_changes": "the reaction", "here": "GeH₃Cl(g) → GeH₃* + Cl*"}], "method": {"slab": "The slab has 7 atomic layers, and was built at the bulk's r²SCAN+rVV10 lattice constants. Its lowest two layers are held, as is the underside's ending of H. The top's reconstruction and cover were chosen, and weren't tested against others. For this record DFT relaxed all but the 128 held atoms of the slab's 294 (Si₂₀₄H₉₀), in a periodic cell of 15.37 by 30.75 Å at 90° (4.73 nm²) that is 25 Å high.", "dft": "Plane-wave PAW DFT in our DFT code, with a cutoff of 510 eV (around which the plane waves fade out), the single k-point (0.25, 0.25), Gaussian smearing of 0.02 eV and a dipole correction. Each gas is one molecule in a box, at the same cutoff. Structures were converged on r²SCAN+rVV10's own forces, to 0.03 eV/Å unless a doubt says otherwise, by our optimiser, in which a learned potential only chooses the next point. Each energy is then a single point with a search for lower electronic states, magnetic ones included. The values in HSE06-D3(BJ), rev-vdW-DF2 and RPBE are such single points on r²SCAN+rVV10's structures, and not those methods' own minima or saddles. RPBE has no dispersion term, so can put a state that dispersion binds, as it does a large adsorbed molecule, far too high.", "search": "Paths were searched with the potential PET-MAD (PET-MAD-S 1.6, learned from r²SCAN without spin), with D3(BJ) added. From 2 choices of reacting atoms it relaxed 102 poses with the bonds half made, tried to climb from 10 of them to saddles, and drove the bonds from 10 other starts, and found 7 paths, repeats included. 3 of the lowest paths were then tried in DFT. The record gives one that runs downhill from the gas if there is one, and otherwise the lowest, preferring those without side reactions. Each saddle has a negative curvature in DFT, and was followed down on both sides. A lower path, or another reaction altogether, may exist. Any barrier between the gas and the path's start wasn't searched for in DFT.", "zero_point_terms": "They are harmonic, from the vibrations of 12 atoms at and around the reacting bonds, with all the others held. Each is for r²SCAN+rVV10's own states, and needn't suit a method whose value is between others."}, "known_errors": ["This sort of step missed our check against measurements. Against 3 measured activation energies of hydrides' and HCl's sticking on Si(001) and Ge(001), with zero-point terms added and the lowest of our mechanisms for each, r²SCAN+rVV10 was off by 0.33 eV on average (98% of their mean size), and too low in each. On the same structures the error was 0.26 eV (77%) in HSE06-D3(BJ), 0.21 eV (62%) in rev-vdW-DF2, 0.19 eV (57%) in RPBE. An apparent activation energy of sticking is only a rough measure of the saddle's energy from the gas.", "In 94 random steps of this kind, a second search with two to four times the tries found a path more than 0.1 eV lower, or one with no barrier, in 6, where barriers averaged 1.0 eV. Six slower ones hadn't ended, and neither search can find a mechanism that wasn't among its routes.", "On our structures, mostly of non-metals, VASP's single points repeated 133 of r²SCAN+rVV10's barriers to 0.008 eV on average (1% of their mean size), and 159 reaction energies to 0.012 eV (1%). A finer k-mesh moved such values by under 0.01 eV on average (under 1%), and by 0.17 eV at most.", "Energies are electronic ones, extrapolated to no smearing, with no zero-point, thermal or entropy terms and no spin–orbit coupling. They hold for this slab and coverage, and the slab's size wasn't varied for this case."], "doubts": ["Some of these results are doubtful; see the notes after them."], "reacting_bonds": {"site_and_mechanism": "GeH₃ goes to a surface Si atom and Cl to the other", "bonds_to_form": ["Ge295–Si24", "Cl296–Si23"], "bonds_to_break": ["Ge295–Cl296"]}, "outcome": "One saddle was found on the path.", "values": [{"quantity": "barrier", "definition": "The energy of the saddle less that of the path's start.", "eV": {"r²SCAN+rVV10": 0.12, "HSE06-D3(BJ)": 0.11, "rev-vdW-DF2": 0.12, "RPBE": 0.13}, "agreement": "The slab's 3 methods with dispersion span 0.01 eV, or 8% of r²SCAN+rVV10's value.", "zero_point_term_to_add_eV": {"r²SCAN+rVV10": -0.02}}, {"quantity": "saddle's energy from the gas", "definition": "The energy of the saddle less that of the reactants apart. It's negative where the saddle lies below the gas's level.", "eV": {"r²SCAN+rVV10": -0.29, "HSE06-D3(BJ)": -0.5, "rev-vdW-DF2": -0.51, "RPBE": 0.17}, "agreement": "The slab's 3 methods with dispersion agree on the sign, and span 0.22 eV, or 76% of r²SCAN+rVV10's value. RPBE, without dispersion, has the opposite sign to r²SCAN+rVV10.", "zero_point_term_to_add_eV": {"r²SCAN+rVV10": -0.01}}, {"quantity": "reverse barrier", "definition": "The energy of the saddle less that of the path's end.", "eV": {"r²SCAN+rVV10": 2.65, "HSE06-D3(BJ)": 2.59, "rev-vdW-DF2": 2.41, "RPBE": 2.55}, "agreement": "The slab's 3 methods with dispersion span 0.24 eV, or 9% of r²SCAN+rVV10's value.", "zero_point_term_to_add_eV": {"r²SCAN+rVV10": -0.03}}, {"quantity": "largest rise", "definition": "Each method's own largest rise from one state to a later one, between the reactants and the products, among the states that it calculated. In r²SCAN+rVV10 it's from the path's start to the saddle.", "eV": {"r²SCAN+rVV10": 0.12, "HSE06-D3(BJ)": 0.11, "rev-vdW-DF2": 0.12, "RPBE": 0.17}, "agreement": "The slab's 3 methods with dispersion span 0.01 eV, or 8% of r²SCAN+rVV10's value.", "zero_point_term_to_add_eV": {"r²SCAN+rVV10": -0.02}}, {"quantity": "adsorption energy", "definition": "The energy of the path's start less that of the reactants apart. It's negative where the gas binds. In that state Si23–Cl296 formed already, though none of the step's bonds has parted. Only places near the reacting sites were searched.", "eV": {"r²SCAN+rVV10": -0.42, "HSE06-D3(BJ)": -0.6, "rev-vdW-DF2": -0.64, "RPBE": 0.04}, "agreement": "The slab's 3 methods with dispersion agree on the sign, and span 0.22 eV, or 52% of r²SCAN+rVV10's value. RPBE, without dispersion, has the opposite sign to r²SCAN+rVV10.", "zero_point_term_to_add_eV": {"r²SCAN+rVV10": 0.01}}, {"quantity": "reaction energy", "definition": "The energy of the path's end less that of the reactants apart. It's negative where the step releases energy. The product is the minimum in which this path ends, and may not be the lowest.", "eV": {"r²SCAN+rVV10": -2.94, "HSE06-D3(BJ)": -3.09, "rev-vdW-DF2": -2.93, "RPBE": -2.38}, "agreement": "The slab's 3 methods with dispersion agree on the sign, and span 0.16 eV, or 5% of r²SCAN+rVV10's value. RPBE, without dispersion, has the same sign as r²SCAN+rVV10.", "zero_point_term_to_add_eV": {"r²SCAN+rVV10": 0.02}}], "rate_constants": {"about": "log₁₀ of rates in s⁻¹ over one saddle at one site, by harmonic transition-state theory. Each takes its method's energies, and r²SCAN+rVV10's quantum vibrations of the atoms that the zero-point terms cover, with those under 50 cm⁻¹ raised to that. The spread is that of the methods with dispersion. It isn't the whole error, since tunnelling, other paths, anharmonic motion and the other atoms' entropy are left out. None is given where a barrier is too low for the theory, or from a molecule that the method binds by under 3kT. They haven't been checked against measurements, and aren't rates of growth or etching.", "tables": [{"of": "From the gas over the saddle. It's for a free site and an ideal gas at 1 Torr, and holds while adsorbed molecules mostly desorb again. None is given where they would mostly fill the site.", "rates": [{"celsius": 400, "log10_per_second": {"r²SCAN+rVV10": 3.6, "HSE06-D3(BJ)": null, "rev-vdW-DF2": null, "RPBE": 0.2}}, {"celsius": 600, "log10_per_second": {"r²SCAN+rVV10": 3.3, "HSE06-D3(BJ)": 4.5, "rev-vdW-DF2": null, "RPBE": 0.7}}, {"celsius": 800, "log10_per_second": {"r²SCAN+rVV10": 3.2, "HSE06-D3(BJ)": 4.2, "rev-vdW-DF2": 4.2, "RPBE": 1.0}, "spread_in_decades": 1.0}, {"celsius": 1000, "log10_per_second": {"r²SCAN+rVV10": 3.1, "HSE06-D3(BJ)": 3.9, "rev-vdW-DF2": 4.0, "RPBE": 1.3}, "spread_in_decades": 0.9}]}, {"of": "From the path's start over the saddle. The molecule can desorb instead, so this doesn't rank gases by how readily they react.", "rates": [{"celsius": 400, "log10_per_second": {"r²SCAN+rVV10": 11.5, "HSE06-D3(BJ)": 11.7, "rev-vdW-DF2": 11.5, "RPBE": null}, "spread_in_decades": 0.2}, {"celsius": 600, "log10_per_second": {"r²SCAN+rVV10": 11.7, "HSE06-D3(BJ)": 11.8, "rev-vdW-DF2": 11.7, "RPBE": null}, "spread_in_decades": 0.1}, {"celsius": 800, "log10_per_second": {"r²SCAN+rVV10": 11.9, "HSE06-D3(BJ)": 11.9, "rev-vdW-DF2": 11.9, "RPBE": null}, "spread_in_decades": 0.0}, {"celsius": 1000, "log10_per_second": {"r²SCAN+rVV10": 12.0, "HSE06-D3(BJ)": 12.0, "rev-vdW-DF2": 11.9, "RPBE": null}, "spread_in_decades": 0.1}]}, {"of": "Backwards from the path's end over the saddle.", "rates": [{"celsius": 400, "log10_per_second": {"r²SCAN+rVV10": -7.1, "HSE06-D3(BJ)": -6.6, "rev-vdW-DF2": -5.3, "RPBE": -6.3}, "spread_in_decades": 1.8}, {"celsius": 600, "log10_per_second": {"r²SCAN+rVV10": -2.5, "HSE06-D3(BJ)": -2.2, "rev-vdW-DF2": -1.1, "RPBE": -2.0}, "spread_in_decades": 1.4}, {"celsius": 800, "log10_per_second": {"r²SCAN+rVV10": 0.3, "HSE06-D3(BJ)": 0.6, "rev-vdW-DF2": 1.4, "RPBE": 0.8}, "spread_in_decades": 1.1}, {"celsius": 1000, "log10_per_second": {"r²SCAN+rVV10": 2.3, "HSE06-D3(BJ)": 2.5, "rev-vdW-DF2": 3.2, "RPBE": 2.7}, "spread_in_decades": 0.9}]}]}, "notes": ["In the potential, 2 of the 7 paths that were found reached the product with no saddle."], "states": {"about": "All of these are r²SCAN+rVV10's, unless a key names another method. An atom's number is its place in the cell, and a bonded neighbour is any atom within about 1.3 times the sum of the covalent radii, which at a saddle can be a mere contact. Energies count from the surface before the step, with any arriving gas far away. An imaginary wavenumber is from DFT's curvature along a direction that the optimiser's model gave, so its size is a lower limit. Stiff vibrations are the harmonic ones above 1300 cm⁻¹, of the atoms around the reacting bonds alone. Bader's charges are left out where their basins were doubtful, and on a slab with covalent bonds between like atoms, where their signs can mislead. Löwdin's are on another scale, and are too positive by the electrons that their orbitals miss, as their mean shows. Atoms' moments are Hirshfeld's. A slab's gap and edges are those of the whole thin slab at its k-points, surface states and underside included, so they aren't the material's own. Those points omit Γ, so they can overstate even the slab's gap, and serve only to compare states. Where a molecule has no bound empty level, its LUMO is a state of its box. The dipole is the whole cell's, and is positive where its positive end is on top.", "in_order": [{"state": "the surface before the step", "is": "a minimum", "bonded_neighbours_Å": {"Si23": "Si55 2.37, Si54 2.38, Si27 2.50", "Si24": "Si55 2.37, Si56 2.38, Si28 2.50"}, "loewdin_charges_e": {"Si23": 0.04, "Si24": 0.04, "mean of all atoms": 0.04}, "moments_muB": {"cell": 0.0, "Si24": -0.59, "Si23": 0.59}, "gap_eV": {"r²SCAN+rVV10": 1.2, "HSE06-D3(BJ)": 1.56}, "band_edges_from_the_vacuum_eV": {"r²SCAN+rVV10": {"highest_filled": -5.09, "lowest_empty": -3.89}, "HSE06-D3(BJ)": {"highest_filled": -5.27, "lowest_empty": -3.71}}, "dipole_e_Å": 0.45}, {"state": "the arriving gas", "is": "a molecule of GeH₃Cl", "lengths_Å": {"Ge295–Cl296": 2.16}, "stiff_vibrations_per_cm": [2168, 2184, 2184], "bonded_neighbours_Å": {"Ge295": "H297 1.52, H299 1.52, H298 1.52, Cl296 2.16", "Cl296": "Ge295 2.16"}, "loewdin_charges_e": {"Ge295": 0.65, "Cl296": -0.29, "mean of all atoms": 0.05}, "homo_lumo_gap_eV": {"r²SCAN+rVV10": 6.65, "HSE06-D3(BJ)": 7.32}}, {"state": "the path's start", "is": "a minimum", "energy_eV": -0.42, "lengths_Å": {"Ge295–Si24": 3.8, "Cl296–Si23": 2.4, "Ge295–Cl296": 2.26}, "stiff_vibrations_per_cm": [2158, 2196, 2234], "bonded_neighbours_Å": {"Si23": "Si55 2.37, Si54 2.39, Si27 2.50, Cl296 2.40", "Si24": "Si55 2.42, Si56 2.44, Si28 2.58", "Ge295": "H299 1.51, H298 1.51, H297 1.52, Cl296 2.26", "Cl296": "Ge295 2.26, Si23 2.40"}, "loewdin_charges_e": {"Si23": 0.27, "Si24": -0.24, "Ge295": 0.63, "Cl296": -0.1, "mean of all atoms": 0.04}, "gap_eV": {"r²SCAN+rVV10": 0.93, "HSE06-D3(BJ)": 1.33}, "dipole_e_Å": 0.85}, {"state": "the saddle", "is": "a saddle", "energy_eV": -0.29, "lengths_Å": {"Ge295–Si24": 3.25, "Cl296–Si23": 2.28, "Ge295–Cl296": 2.4}, "angles_deg": {"Cl296–Ge295–Si24": 82, "Ge295–Cl296–Si23": 113}, "imaginary_wavenumber_per_cm": 181, "stiff_vibrations_per_cm": [2105, 2142, 2213], "bonded_neighbours_Å": {"Si23": "Cl296 2.28, Si55 2.37, Si54 2.40, Si27 2.49", "Si24": "Si55 2.40, Si56 2.45, Si28 2.56", "Ge295": "H299 1.51, H298 1.52, H297 1.53, Cl296 2.40", "Cl296": "Si23 2.28, Ge295 2.40"}, "loewdin_charges_e": {"Si23": 0.29, "Si24": -0.2, "Ge295": 0.56, "Cl296": -0.11, "mean of all atoms": 0.04}, "gap_eV": {"r²SCAN+rVV10": 1.04, "HSE06-D3(BJ)": 1.43}, "dipole_e_Å": 0.75}, {"state": "the path's end", "is": "a minimum", "energy_eV": -2.94, "lengths_Å": {"Ge295–Si24": 2.38, "Cl296–Si23": 2.09, "Ge295–Cl296": 3.82}, "stiff_vibrations_per_cm": [2117, 2130, 2143], "bonded_neighbours_Å": {"Si23": "Cl296 2.09, Si55 2.39, Si54 2.39, Si27 2.51", "Si24": "Ge295 2.38, Si55 2.39, Si56 2.40, Si28 2.51", "Ge295": "H297 1.52, H298 1.53, H299 1.53, Si24 2.38", "Cl296": "Si23 2.09"}, "loewdin_charges_e": {"Si23": 0.38, "Si24": 0.06, "Ge295": 0.25, "Cl296": -0.24, "mean of all atoms": 0.04}, "gap_eV": {"r²SCAN+rVV10": 1.42, "HSE06-D3(BJ)": 1.85}, "dipole_e_Å": 0.35}]}, "structures": {"about": "Positions in Å of the reacting groups and the atoms that hold them, with the vacuum along +z. The slab is periodic in its plane, so two bonded atoms may be printed a cell apart. The minima and saddles are r²SCAN+rVV10's.", "the path's start": "Si23 7.78 10.69 13.48; Si24 11.52 10.52 14.07; Si27 7.76 13.19 13.53; Si28 11.47 13.06 13.60; Si54 5.75 9.86 12.55; Si55 9.77 9.85 12.53; Si56 13.37 9.90 12.61; Ge295 9.19 8.27 16.08; Cl296 7.85 10.07 15.79; H297 8.26 7.38 16.87; H298 9.46 7.81 14.66; H299 10.37 8.83 16.85", "the saddle": "Si23 7.80 10.68 13.53; Si24 11.45 10.54 14.01; Si27 7.76 13.18 13.54; Si28 11.45 13.07 13.59; Si54 5.76 9.85 12.58; Si55 9.75 9.87 12.45; Si56 13.36 9.88 12.62; Ge295 9.89 8.45 15.95; Cl296 8.11 10.03 15.69; H297 8.89 7.61 16.76; H298 10.17 7.76 14.63; H299 10.99 8.94 16.86", "the path's end": "Si23 7.71 10.64 13.70; Si24 11.51 10.63 13.76; Si27 7.75 13.14 13.57; Si28 11.47 13.13 13.57; Si54 5.75 9.87 12.55; Si55 9.62 9.85 12.52; Si56 13.45 9.88 12.56; Ge295 11.51 9.77 15.98; Cl296 7.71 9.93 15.67; H297 10.74 10.67 16.93; H298 10.88 8.38 16.00; H299 12.95 9.65 16.48"}, "notes_on_the_results": {"doubts": ["Another proposed path, which might be lower, came to nothing in DFT. The path has a hump, at which no saddle was found."]}, "run_times": ["relaxations with the learned potential PET-MAD and D3(BJ) (294 atoms): 71 s on 8 vCPUs (AMD EPYC).", "r²SCAN+rVV10 relaxation in our DFT code, with the learned potential PET-MAD choosing the steps, 7 runs (294 to 299 atoms): 147 to 1,146 s each on 16 vCPUs (AMD EPYC, Intel Xeon).", "a run of our DFT code that needed more memory, 15 runs (294 to 299 atoms): 102 to 1,556 s each on 16 vCPUs (AMD EPYC, Intel Xeon).", "r²SCAN+rVV10 single point in our DFT code, with a search for lower electronic states, 11 runs (294 to 299 atoms): 301 to 1,022 s each on 32 vCPUs (AMD EPYC, AMD EPYC 9755, Intel Xeon).", "search for the step's paths with the learned potential PET-MAD and D3(BJ) (299 atoms): 3,837 s on 16 vCPUs (Intel Xeon).", "r²SCAN+rVV10 relaxation of a molecule in our DFT code, with the learned potential PET-MAD choosing the steps (5 atoms): 51 s on 8 vCPUs (Intel Xeon).", "r²SCAN+rVV10 single point of a molecule in our DFT code, with a search for lower electronic states (5 atoms): 28 s on 8 vCPUs (AMD EPYC).", "r²SCAN+rVV10 search for saddles and their ends in our DFT code, with the learned potential PET-MAD choosing the steps (299 atoms): 36,719 s on 32 vCPUs (Intel Xeon).", "r²SCAN+rVV10 relaxation in our DFT code, with the learned potential PET-MAD choosing the steps (299 atoms): 1,678 s on 32 vCPUs (Intel Xeon).", "rev-vdW-DF2 single point of a molecule in our DFT code, with a search for lower electronic states (5 atoms): 19 s on 8 vCPUs (AMD EPYC).", "RPBE single point of a molecule in our DFT code, with a search for lower electronic states (5 atoms): 12 s on 8 vCPUs (AMD EPYC).", "HSE06-D3(BJ) single point of a molecule in our DFT code, with a search for lower electronic states (5 atoms): 21 s on 8 vCPUs (AMD EPYC).", "rev-vdW-DF2 single point in our DFT code, with a search for lower electronic states (294 atoms): 193 s on 32 vCPUs (AMD EPYC).", "RPBE single point in our DFT code, with a search for lower electronic states (294 atoms): 296 s on 16 vCPUs (AMD EPYC).", "HSE06-D3(BJ) single point in our DFT code, with a search for lower electronic states (294 atoms): 47 s on one H200.", "rev-vdW-DF2 single points on 3 structures in our DFT code, with a search for lower electronic states (299 atoms): 526 s on 32 vCPUs (Intel Xeon).", "RPBE single points on 3 structures in our DFT code, with a search for lower electronic states (299 atoms): 1,225 s on 16 vCPUs (Intel Xeon).", "HSE06-D3(BJ) single points on 3 structures in our DFT code, with a search for lower electronic states (299 atoms): 148 s on one H100.", "r²SCAN+rVV10 force constants by finite differences in our DFT code, 4 runs (294 to 299 atoms): 3,071 to 4,935 s each on 16 vCPUs (AMD EPYC, Intel Xeon).", "r²SCAN+rVV10 force constants by finite differences in our DFT code (5 atoms): 81 s on 8 vCPUs (AMD EPYC)."]}